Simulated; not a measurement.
{"formula": "La2MgNi3Sn4", "space_group": "P-4m2", "property": "Mössbauer parameters", "of": {"nucleus": "119Sn"}, "method": {"name": "r²SCAN", "program": "dft", "known_error": "In our tests its isomer shifts missed 27 measured ones by 0.12 mm/s on average, and its splittings were typically a quarter off, and too large for tin(II)."}, "notes": ["The parameters are for atoms at rest. Velocities are for the γ ray of 23.87 keV. The splitting has the sign of eQVzz, for the excited level's tabulated quadrupole moment Q of −132 mb (Stone, IAEA, INDC(NDS)-0833, 2021). A site's number counts its element's sites in the structure's order.", "The isomer shift is against CaSnO₃ or SnO₂, from the density at the nucleus by a straight line that is fitted to the measured shifts of 27 sites. How well it ranks similar crystals hasn't been tested.", "Spin–orbit coupling is left out, which can move the gradients at and beside Sn. In our tests it moved some heavy elements' by next to nothing, and Bi's in Bi₂Se₃ by over half."], "values": {"sites": {"Sn1": {"isomer_shift_mm_per_s": 1.7, "quadrupole_splitting_mm_per_s": 1.12, "Vzz_1e21_V_per_m2": -13.5, "asymmetry": 0, "Vzz_axis": "along c"}, "Sn2": {"isomer_shift_mm_per_s": 1.69, "quadrupole_splitting_mm_per_s": 1.14, "Vzz_1e21_V_per_m2": -13.8, "asymmetry": 0, "Vzz_axis": "along c"}, "Sn3": {"isomer_shift_mm_per_s": 1.78, "quadrupole_splitting_mm_per_s": 0.26, "Vzz_1e21_V_per_m2": -3.18, "asymmetry": 0.09, "Vzz_axis": "at right angles to c"}}, "mean_isomer_shift_mm_per_s": 1.74}, "structure": {"cell": {"a": 4.462, "c": 10.828}, "sites": [["La", "2g", 0, 0.5, 0.2584], ["Mg", "1a", 0, 0, 0], ["Ni", "1b", 0.5, 0.5, 0], ["Ni", "2g", 0, 0.5, 0.6188], ["Sn", "1c", 0.5, 0.5, 0.5], ["Sn", "1d", 0, 0, 0.5], ["Sn", "2g", 0, 0.5, 0.8528]], "relaxed_in": "r²SCAN", "starting_structure": "a calculated one from the Alexandria database"}, "ground_state": {"method": "r²SCAN", "program": "dft", "energy_above_hull_meV_per_atom": 38, "magnetic_order": "none"}, "notes_on_the_results": {"notes": ["By Löwdin's projections, Sn1's valence shell holds 1.39 s and 2.92 p electrons, of which the p orbital along the axis of Vzz holds 1.11 electrons, and the two across it 0.91 each on average; Sn2's valence shell holds 1.38 s and 2.92 p electrons, of which the p orbital along the axis of Vzz holds 1.11 electrons, and the two across it 0.90 each on average; Sn3's valence shell holds 1.48 s and 3.44 p electrons, of which the p orbital along the axis of Vzz holds 1.20 electrons, and the two across it 1.12 each on average. These counts move charge from anions to cations, so they compare only between sites with like neighbours, and to about 0.03 electron. In our tests such counts followed large changes of a gradient, but not always those of about 10%. In a few test crystals an s electron was worth about +3.6 mm/s of shift, and a p electron −0.4."]}, "run_times": {"this_property": ["r²SCAN single point with electric field gradients (10 atoms, 1,960 k-points): 40 s on 16 vCPUs (AMD EPYC).", "r²SCAN single point with electric field gradients (10 atoms, 800 k-points): 61 s on 4 vCPUs (AMD EPYC).", "r²SCAN single point (10 atoms, 384 k-points): 52 s on 4 vCPUs (AMD EPYC).", "Together these used 18 vCPU-minutes."]}}